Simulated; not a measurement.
{"formula": "Cs3LiTi7O16", "space_group": "P1", "property": "point defect", "of": {"defect": "Ti on Li's site"}, "method": {"name": "r²SCAN supercell at one k-point, searched from several starting structures in PBEsol, relaxed in VASP, given its energies by single points in our DFT code, corrected for its size, and set against HSE06's band edges", "program": "VASP 6.6.1 for the supercells' structures, with our DFT code for their energies, our DFT code for the band edges and the permittivity, and pydefect 0.10.1 for the correction", "known_error": "This sort of defect wasn't checked systematically, but donors' levels deeper than 0.1 eV were 0.4 eV from measured ones on average, and anion vacancies' 0.6 eV; formation energies were 0.5 eV off for Schottky and Frenkel pairs, nearly all in halides, and a like calculation of neutral oxygen vacancies was 0.8 eV off. All those tests but the oxygen vacancies' had VASP's energies for the supercells, and not our DFT code's. The cells weren't relaxed again in our DFT code, which would usually change the energies only slightly. A capture's relaxation and emission peak are more sensitive to that."}, "notes": ["Charges from +3 to +1 were calculated, in a supercell of 81 atoms whose images lie 10.3 Å apart. There, at one mean-value k-point, away from Γ, VASP relaxed ten defect structures with PBEsol, and then, with r²SCAN, the best at each charge that the defect held. A relaxation stops, often at its first step in the second functional, once it is predicted to gain under 4 meV more in the first or 8 meV in the second, and that gain is counted. One that runs out of steps may have up to 50 meV left. The size correction (after Kumagai and Oba) uses a static permittivity of 9 to 55 by axis.", "Where Ti has a partly filled d or f shell, its levels are less sure, since r²SCAN misplaces such a shell.", "Each charge's spin was chosen at a k-point that splits degenerate levels, and in PBEsol unless another came close there, so a higher one may be the true one. Only the nearest neighbours are listed, so longer bonds may be left out. In such a compound of Ti, HSE06's gap may be too wide as well as too narrow, and the levels' depths err with it. The edges' error also passes into the formation energies of charged states, and of those with a shallow or localised carrier.", "The remaining notes are on the crystal's structure and ground state.", "In a wide-gap oxide of Ti, V, Nb, Ta, Mo or W, the gap in r²SCAN is typically 0 to 15% below the measured edge of absorption, by our tests."], "caution": "Some of these results are doubtful; see the notes after them.", "values": {"host_band_gap_eV": 4.56, "stable_charges": [3, 2, 1], "further_charges_may_be_stable": true, "transition_levels": [{"charges": "+3/+2", "above_valence_band_eV": 3.67, "below_conduction_band_eV": 0.89, "kind": "electron localised at the defect"}, {"charges": "+2/+1", "above_valence_band_eV": null, "below_conduction_band_eV": null}], "formation_energy_with_fermi_level_at_valence_band_top_eV": {"+3": -12.24, "+2": -8.56, "+1": null}, "formation_energy_with_fermi_level_in_mid_gap_eV": -5.4, "growth_for_these_energies": {"favours_the_defect": "most", "chemical_potentials_from_elements_at_0_K_eV": {"Ti": -1.11, "Li": -1.5}, "in_equilibrium_with": ["solid Cs₂Ti₄O₉ from the Materials Project", "solid Ti₂O₃ from the Materials Project", "solid Cs₂Ti₂O₅ (structure by analogy)"]}, "opposite_growth": {"chemical_potentials_from_elements_at_0_K_eV": {"Ti": -8.05, "Li": -2.94}, "in_equilibrium_with": ["O₂ gas at 1000 K and 1 bar", "solid Li₂TiO₃ from the Materials Project", "solid Cs₂Ti₂O₅ (structure by analogy)"], "adds_to_formation_energy_eV": 5.5}, "unpaired_electrons": {"+3": 0, "+2": 1}, "capture_of_a_carrier": {"charge_before": 2, "captures": "hole", "zero_phonon_line_eV": 3.67, "relaxation_energy_eV": 0.92, "mean_phonon_energy_meV": 82, "huang_rhys_factor": 11.2, "classical_barrier_to_nonradiative_capture_eV": 2.07, "emission_peak_if_radiative_eV": 2.76, "emission_width_at_300_K_eV": 0.68}}, "structure": {"cell": {"a": 7.06, "b": 7.089, "c": 8.819, "alpha": 103.73, "beta": 89.93, "gamma": 114.7}, "sites": [["Cs", "1a", 0, 0, 0], ["Cs", "1a", 0.311, 0.6888, 1.0077], ["Cs", "1a", 0.6946, 0.318, 1.0157], ["Li", "1a", 0.0445, 0.6405, 0.3747], ["Ti", "1a", -0.0431, 0.3567, 0.6179], ["Ti", "1a", 0.2035, 0.0981, 0.6194], ["Ti", "1a", 0.285, 0.3971, 0.3735], ["Ti", "1a", 0.449, 0.8498, 0.6183], ["Ti", "1a", 0.5464, 0.145, 0.3906], ["Ti", "1a", 0.7107, 0.6037, 0.6191], ["Ti", "1a", 0.803, 0.8811, 0.3741], ["O", "1a", 0.0545, 0.1639, 0.4429], ["O", "1a", 0.1521, 0.4391, 0.2325], ["O", "1a", 0.0967, 0.272, 0.752], ["O", "1a", 0.2063, 0.5736, 0.5653], ["O", "1a", 0.3134, 0.9241, 0.4522], ["O", "1a", 0.3347, 1.0096, 0.7559], ["O", "1a", 0.3989, 0.2137, 0.2563], ["O", "1a", 0.4502, 0.3349, 0.5756], ["O", "1a", 0.5532, 0.6628, 0.4389], ["O", "1a", 0.6023, 0.7772, 0.7509], ["O", "1a", 0.6567, 0.9834, 0.2566], ["O", "1a", 0.6967, 0.0887, 0.5751], ["O", "1a", 0.7976, 0.4111, 0.4523], ["O", "1a", 0.8911, 0.7357, 0.233], ["O", "1a", 0.8667, 0.5418, 0.7556], ["O", "1a", 0.9388, 0.8413, 0.565]], "relaxed_in": "r²SCAN", "starting_structure": "a guess, made by putting other elements into another crystal's structure, and relaxing or resizing it with learned potentials"}, "ground_state": {"method": "r²SCAN", "program": "our DFT code", "energy_above_hull_meV_per_atom": 0, "magnetic_order": "none"}, "notes_on_the_results": {"notes": ["Aligned by the mean electrostatic potential, HSE06's valence-band top lies 0.68 eV below r²SCAN's, and its conduction-band bottom 0.56 eV above r²SCAN's, whose gap is 3.32 eV with the supercell's settings. Unless it is said below, a deep level stays put while those edges move, so its depth changes by that edge's shift.", "The formation energies and levels are from single points in our DFT code with r²SCAN, at the same k-point, on the structures that VASP relaxed: the perfect cell's and the defect's at charges of +3 and +1, and also as the trapped electron distorts it. The elements' energies are our DFT code's too, as the chemical potentials are. The structures, the spins, the orbitals that decide which states count, the band masses and the relaxation that follows a capture are VASP's. So are r²SCAN's own gap and band edges above, and the energy by which the perfect crystal traps a carrier, which therefore compares only roughly with the energies here.", "At the level (+3/+2) the electron is localised on a single Ti (one with 6 O neighbours). Its energy is taken from the orbital that it fills, in the distorted cell with that orbital empty, since r²SCAN would spread it out, and moves with the conduction-band bottom from r²SCAN to HSE06. The level (+2/+1) isn't given: a further electron may well be held like the one before it, but this method can't show how deeply. It isn't known whether the defect can turn negative.", "At a charge of +3, it has 6 O at 1.87 to 2.12 Å, where Li had 6 O at 2.05 to 2.28 Å. At a charge of +2 the defect has the localised electron. 79% of its orbital is on one Ti. The Ti's 6 bonds to O, of 1.87 to 2.12 Å, change by between −0.02 and +0.14 Å.", "At a charge of +2 the defect can capture a hole from the valence-band top, which frees 3.67 eV. The atoms then move, by 1.4 amu^½ Å in mass-weighted distance, and give 0.92 eV to phonons, so the emission peaks at 2.76 eV. Of that relaxation, 0.41 eV is the correction for the cell's size, mostly for the ions' polarisation beyond it. The motion and its forces are only those within the cell. By the forces that set off that motion, the phonons' mean energy is 82 meV, and so the Huang–Rhys factor is 11. That makes the band 0.65 eV wide at half its height in the cold, and 0.68 eV at 300 K. The two states' parabolas cross 2.1 eV up, which is the classical barrier to capture without light. Any error in HSE06's gap passes into these energies. Stiff modes rule the phonons' mean energy, so the Huang–Rhys factor is a lower bound. This isn't the light of a transition within Ti's own d or f shells, which wasn't calculated. The hole is taken from its band's edge, though by this method it first traps itself in this crystal, by 0.66 eV, which would lower the zero-phonon line by as much. In our tests in GaN, this method's emission peaks were 0.15 to 0.9 eV too low.", "These further numbers aren't settled. A state at a charge of +1 isn't counted, since this method can't put a further, loosely held electron on the same footing as the trapped first one. If it is counted, then by r²SCAN's own states, at +3 and +1, without the trapped one, (+3/+1) lies 0.06 eV below the conduction-band bottom. A carrier in a wide orbital is counted from its band edge there, and moves with it from r²SCAN to HSE06. The energy of so spread an electron depends on the cell. At its one k-point, the perfect crystal's lowest empty level lies 0.02 eV above the conduction-band bottom.", "By this method an electron also traps itself in the perfect crystal, by 0.56 eV, so no more than the rest of its depth binds it to the defect. Whether a charge more negative than +1 is stable isn't known, since that turns on an energy that this method can't give.", "These numbers aren't settled, and are only for information. With the Fermi level at the valence-band top, the formation energy came out at −4.18 eV or less at a charge of +1 and 0.33 eV or less at 0. A bound isn't a run's energy, but that of the next charge with a weakly bound carrier added.", "O₂ is taken as no richer than at 1000 K and 1 bar, and all else is at 0 K. With the Fermi level less than 4.28 eV above the valence-band top its energy is below zero, so it would form until it had pushed the Fermi level back.", "The remaining notes are on the crystal's structure and ground state.", "The crystal's relaxation moved far from the starting structure."]}, "run_times": {"this_property": ["Our DFT code, r²SCAN single point (27 atoms, 24 k-points): 28 s on 4 vCPUs (Intel Xeon).", "Our DFT code, HSE06 single point with band energies (27 atoms, 18 k-points, bands at 4 k-points): 3.1 min on 16 vCPUs (Intel Xeon).", "Our DFT code, r²SCAN single point with band energies (27 atoms, 48 k-points, bands at 4 k-points): 10 s on 16 vCPUs (AMD EPYC).", "Our DFT code, r²SCAN DFPT Γ-point phonons, permittivity and Born charges with their ground state (27 atoms, 24 k-points, further k-points of its own for the field's response): 76 s on 16 vCPUs (AMD EPYC).", "pydefect, finite-size charge corrections, 21 runs: 3 to 9 s each on 4 vCPUs (AMD EPYC), summing to 94 s.", "Our DFT code, r²SCAN single point, 4 runs (81 atoms, 1 k-point): from 18 s to 54 s (charged cell) on 4 vCPUs (Intel Xeon), summing to 2.8 min.", "Our DFT code, r²SCAN single point with band energies (27 atoms, 48 k-points, bands at 13 k-points): 56 s on 4 vCPUs (Intel Xeon).", "Its runs, timed or not, include those on the perfect crystal, and any on an element, but not those behind its hull of competing phases."]}}